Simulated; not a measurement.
{"material": "amorphous SiO₂/largely crystalline HfO₂ with an oxide layer of 50% La and 50% Lu, at 10.9×10¹⁴ cations/cm²", "family": "thinner and thicker dipole layers between amorphous silica and largely crystalline hafnia", "design": {"dopant": "La", "codopant": "Lu", "share": 50, "cations": 12}, "added_cations_1e14_per_cm2": {"La": 5.44, "Lu": 5.44}, "method": "Learned potentials made this structure. NEP89 quenched the two films, and PET-MAD relaxed them, and then, with every mass set to 25 u, melted the middle of the stack at 5000 K, held it at 3200 K for 4.5 ps, cooled it to 1400 K in 9 ps and then to 100 K, and relaxed it. r²SCAN at 500 eV (PAW, Γ point, dipole correction) then relaxed it for up to 12 steps, towards 0.12 eV/Å. Atoms tagged 0 stayed where the potentials put them, and those tagged 2 moved as one body. The undoped stacks' and crystalline oxides' values were calculated beforehand in the DFT code, with the same PAW files. A threshold shift is the vacuum step of a blank, which is the same stack with a layer of HfO₂, less this stack's. The blank's layer has as many cations as this one. What HSE06 adds to the blank is taken from a blank with eight. No cell was tested for whether bonds still join the silica to the hafnia.", "check_against_measurements": "At this dose the method failed its check. With La, Al and Y, mean shifts from the blank were 0.37 V off, where predicting no shift gives 0.29, though the three came out in the measured order. From the stack with no layer, which wasn't the check's zero, they were 0.20 V off. The measured values were interpolated or scaled from other doses, and the other elements and quantities are unchecked at this one. Measured with La alone, in other stacks: −55 mV for each 10¹⁴/cm² (Suarez-Segovia et al., IEEE Electron Device Letters), and −0.35 V from a cap of unknown dose (Sato et al., VLSI Symposium 2008). No measured shift was compared for Lu.", "limits": "There is no silicon channel, gate metal or fixed charge, and the layer was put at the interface by hand. The potentials have no explicit long-range electrostatics. PET-MAD's energies favour large dipoles more than r²SCAN's do, so it probably exaggerates differences between layers. The slab's free faces can set its gap. The melt's height is fixed by an assumed volume for each oxide, which the added thickness mostly repeats.", "note": "This is one small glass. Its step scatters from glass to glass by 0.6 to 1.2 V, depending on the layer, so only the mean of many is a prediction. A state's shares are as the DFT code divides it among the atoms, and another division would give other shares.", "zero_of_the_shifts": "The blank only adds HfO₂ to HfO₂, which should shift nothing, yet its vacuum step lies 0.41 ± 0.05 V from that of the stack with no layer, for an unknown cause. So the zero of these shifts is unsure by about that much, and those from the blank were mostly more negative than the measured ones.", "threshold_shift_of_all_cells_V": {"mean": -0.626, "standard_error": 0.07, "cells": 127, "mean_from_the_stack_with_no_layer": -0.213}, "r2SCAN": {"vacuum_step_hafnia_less_silica_eV": -0.316, "slab_gap_eV": 4.235, "highest_filled_state_shares": {"O": 0.92, "Si": 0.0, "Hf": 0.04, "La": 0.01, "Lu": 0.03}, "lowest_empty_state_shares": {"O": 0.68, "Si": 0.2, "Hf": 0.02, "La": 0.07, "Lu": 0.04}, "threshold_shift_V": -0.941, "largest_force_left_eV_per_angstrom": 0.095, "dopants": {"La": {"effective_coordination_number": 5.45, "oxygen_bond_angstrom": 2.435, "share_of_its_oxygens_on_Si": 0.43, "share_of_its_oxygens_on_Hf": 0.43}, "Lu": {"effective_coordination_number": 5.36, "oxygen_bond_angstrom": 2.22, "share_of_its_oxygens_on_Si": 0.54, "share_of_its_oxygens_on_Hf": 0.35}}, "Si_O_Si_bridges": 37, "oxygens_on_one_Si": 22, "O_O_bonds": 0}, "HSE06_on_that_structure": {"vacuum_step_hafnia_less_silica_eV": -0.389, "slab_gap_eV": 5.245}, "structure_from_the_learned_potentials": {"cell_angstrom": [10.5, 10.5, 31.0], "elements": "O Si Si O O Si Si O O Si O O Si O O O O O Si O O O O O O O O O Si O O Si O O O Si Si O O O Si O O O Si O O Si O O Si Si Si O Si O O O O Si O O Si Si Si O Si Si O O O O Hf Hf O Hf Hf O O O Hf Hf O O O O O O O O O O Hf O O O Hf Hf Hf O O O O O O Hf O Hf O O O O O O O O O Hf Hf Hf O O O Hf O O O Hf O O Hf Hf Hf O O Hf O O Hf O O Hf O Hf La O Lu O Lu La O La O O La O Lu O Lu La O La O O O Lu O Lu O O O O O O", "tags": "100010111110100100110000101010101110111100001000010111000110101000100110121112112212122212122221121221112221121211222221211111121211212222111122111111111111111111111111111111", "positions_angstrom": [[9.432, 9.986, 13.494], [2.773, 7.508, 6.276], [5.548, 6.995, 7.081], [3.584, 1.217, 8.022], [2.473, 1.149, 10.265], [3.217, 6.475, 8.787], [2.221, 1.95, 13.328], [7.521, 6.094, 12.956], [4.82, 10.393, 10.172], [0.191, 1.397, 16.738], [7.568, 2.618, 9.459], [2.497, 7.604, 7.876], [5.248, 3.54, 15.967], [8.548, 8.969, 6.119], [0.393, 4.509, 6.855], [1.719, 7.496, 12.653], [6.854, 7.806, 7.593], [10.115, 5.268, 9.218], [3.945, 1.145, 9.603], [7.457, 0.116, 9.938], [9.142, 8.653, 8.689], [6.147, 5.694, 6.319], [2.276, 0.732, 5.889], [8.913, 0.657, 7.656], [3.2, 2.915, 12.471], [10.33, 0.14, 5.511], [3.731, 3.85, 16.455], [8.212, 4.478, 7.562], [0.952, 1.404, 10.733], [4.796, 1.503, 5.739], [0.455, 2.935, 10.353], [2.027, 4.667, 6.809], [3.0, 6.822, 10.36], [2.362, 7.941, 16.611], [4.853, 2.411, 10.087], [0.05, 9.358, 9.109], [6.096, 3.395, 9.646], [7.637, 3.374, 13.334], [6.222, 1.022, 12.258], [6.433, 8.908, 11.717], [6.69, 4.342, 7.02], [7.545, 0.778, 5.395], [4.416, 7.71, 6.124], [2.776, 3.269, 6.399], [1.554, 6.585, 17.003], [5.593, 3.934, 8.162], [2.401, 5.958, 5.841], [9.656, 5.201, 7.671], [9.346, 6.672, 7.06], [2.902, 0.617, 13.967], [8.824, 0.057, 6.124], [8.457, 4.743, 12.934], [1.519, 7.119, 11.112], [0.742, 8.18, 10.119], [1.202, 10.078, 6.216], [2.55, 5.073, 8.297], [4.798, 6.534, 8.441], [1.024, 5.478, 11.299], [6.067, 4.436, 10.875], [6.364, 1.635, 6.152], [9.047, 4.469, 11.416], [6.475, 1.238, 7.734], [10.398, 4.461, 10.585], [3.366, 1.736, 6.506], [7.773, 1.135, 8.718], [0.888, 9.844, 7.807], [6.248, 10.368, 11.068], [8.456, 7.984, 7.384], [6.737, 3.186, 5.907], [9.792, 4.968, 13.822], [0.009, 0.226, 10.059], [1.851, 8.677, 5.623], [4.38, 3.293, 21.5], [4.512, 2.14, 25.179], [8.973, 4.518, 16.939], [1.07, 3.105, 21.55], [2.581, 5.804, 20.224], [2.761, 0.992, 25.603], [10.084, 1.82, 21.179], [1.434, 5.671, 15.644], [2.759, 10.057, 24.076], [6.265, 10.056, 24.074], [1.239, 0.244, 16.313], [4.512, 3.393, 23.597], [1.022, 2.762, 17.193], [6.264, 8.683, 25.544], [9.762, 8.682, 25.555], [8.023, 8.645, 23.592], [1.026, 9.687, 19.762], [2.76, 6.244, 25.604], [8.423, 6.71, 21.219], [4.512, 0.668, 23.788], [9.76, 4.802, 24.08], [8.012, 5.921, 23.784], [6.263, 0.991, 25.602], [2.777, 2.123, 21.459], [7.901, 8.584, 21.415], [4.512, 7.39, 25.176], [7.185, 5.116, 17.291], [1.004, 8.644, 23.592], [8.014, 3.395, 23.595], [3.881, 4.202, 19.746], [2.71, 4.751, 21.98], [6.048, 4.751, 21.894], [1.011, 0.672, 23.787], [2.758, 4.804, 24.082], [4.51, 5.918, 23.789], [1.249, 8.613, 21.413], [6.367, 9.887, 21.995], [6.263, 3.432, 25.55], [4.66, 10.002, 19.627], [8.014, 0.671, 23.784], [2.777, 9.794, 22.009], [9.777, 9.535, 21.788], [1.011, 3.393, 23.6], [2.758, 8.684, 25.544], [6.262, 6.243, 25.603], [8.014, 2.138, 25.178], [6.262, 4.805, 24.079], [6.699, 5.853, 20.309], [4.513, 8.643, 23.592], [4.603, 9.731, 16.6], [9.659, 8.51, 15.879], [8.069, 2.787, 21.378], [6.055, 7.66, 20.883], [3.584, 1.742, 18.376], [5.721, 5.824, 18.583], [8.013, 7.39, 25.175], [7.316, 7.232, 16.53], [9.758, 3.43, 25.554], [9.732, 0.24, 19.879], [8.93, 7.877, 17.63], [1.008, 7.392, 25.176], [1.166, 4.148, 19.786], [9.759, 6.239, 25.604], [9.762, 10.052, 24.078], [9.762, 0.987, 25.605], [1.009, 5.919, 23.788], [4.596, 9.054, 21.327], [5.9, 5.038, 15.66], [5.99, 2.268, 21.039], [2.733, 3.465, 18.096], [2.762, 3.433, 25.555], [1.011, 2.138, 25.182], [7.865, 8.359, 14.25], [2.49, 5.768, 18.112], [10.419, 4.03, 15.583], [8.574, 9.046, 19.368], [8.304, 1.27, 13.928], [0.9, 9.384, 14.392], [6.221, 3.139, 17.252], [5.479, 6.766, 12.036], [1.517, 3.096, 14.262], [9.774, 4.305, 21.9], [4.824, 7.325, 16.254], [0.977, 1.319, 12.363], [5.35, 3.177, 12.644], [3.194, 7.648, 20.669], [2.177, 5.011, 13.444], [2.796, 10.022, 18.041], [9.889, 0.882, 18.039], [5.962, 1.274, 18.868], [8.218, 6.326, 18.754], [5.262, 2.442, 14.769], [7.936, 4.084, 19.93], [9.787, 5.441, 19.967], [9.71, 1.857, 15.512], [4.994, 0.018, 14.688], [7.086, 10.476, 14.923], [4.225, 5.271, 13.192], [7.948, 1.135, 20.148], [0.822, 6.74, 20.771], [0.17, 6.832, 17.863], [5.337, 8.253, 14.281]]}, "structure_after_r2SCAN": {"cell_angstrom": [10.5, 10.5, 31.0], "elements": "O Si Si O O Si Si O O Si O O Si O O O O O Si O O O O O O O O O Si O O Si O O O Si Si O O O Si O O O Si O O Si O O Si Si Si O Si O O O O Si O O Si Si Si O Si Si O O O O Hf Hf O Hf Hf O O O Hf Hf O O O O O O O O O O Hf O O O Hf Hf Hf O O O O O O Hf O Hf O O O O O O O O O Hf Hf Hf O O O Hf O O O Hf O O Hf Hf Hf O O Hf O O Hf O O Hf O Hf La O Lu O Lu La O La O O La O Lu O Lu La O La O O O Lu O Lu O O O O O O", "tags": "100010111110100100110000101010101110111100001000010111000110101000100110121112112212122212122221121221112221121211222221211111121211212222111122111111111111111111111111111111", "positions_angstrom": [[9.203, 9.971, 13.126], [2.773, 7.508, 6.276], [5.548, 6.995, 7.081], [3.584, 1.217, 8.022], [2.457, 1.072, 10.238], [3.217, 6.475, 8.787], [2.113, 1.884, 13.235], [7.334, 6.062, 12.644], [4.804, 10.318, 10.075], [-0.037, 1.296, 16.406], [7.566, 2.607, 9.455], [2.497, 7.604, 7.876], [5.157, 3.373, 15.668], [8.548, 8.969, 6.119], [0.393, 4.509, 6.855], [1.698, 7.501, 12.59], [6.854, 7.806, 7.593], [10.115, 5.268, 9.218], [3.932, 1.098, 9.591], [7.459, 0.074, 9.879], [9.142, 8.653, 8.689], [6.147, 5.694, 6.319], [2.276, 0.732, 5.889], [8.913, 0.657, 7.656], [3.071, 2.855, 12.364], [10.33, 0.14, 5.511], [3.63, 3.795, 16.044], [8.212, 4.478, 7.562], [0.934, 1.384, 10.667], [4.796, 1.503, 5.739], [0.486, 2.922, 10.269], [2.027, 4.667, 6.809], [2.98, 6.799, 10.349], [2.241, 7.84, 16.25], [4.852, 2.362, 10.078], [0.05, 9.358, 9.109], [6.084, 3.366, 9.621], [7.424, 3.331, 13.105], [6.179, 0.916, 12.142], [6.437, 8.812, 11.553], [6.69, 4.342, 7.02], [7.545, 0.778, 5.395], [4.416, 7.71, 6.124], [2.776, 3.269, 6.399], [1.414, 6.503, 16.635], [5.593, 3.934, 8.162], [2.401, 5.958, 5.841], [9.656, 5.201, 7.671], [9.346, 6.672, 7.06], [2.793, 0.55, 13.843], [8.824, 0.057, 6.124], [8.234, 4.712, 12.791], [1.487, 7.089, 11.076], [0.74, 8.164, 10.086], [1.202, 10.078, 6.216], [2.55, 5.073, 8.297], [4.798, 6.534, 8.441], [1.006, 5.453, 11.278], [6.008, 4.444, 10.787], [6.364, 1.635, 6.152], [9.06, 4.371, 11.395], [6.475, 1.238, 7.734], [10.395, 4.422, 10.56], [3.366, 1.736, 6.506], [7.773, 1.135, 8.718], [0.888, 9.844, 7.807], [6.236, 10.282, 10.964], [8.456, 7.984, 7.384], [6.737, 3.186, 5.907], [9.38, 5.044, 13.86], [-0.029, 0.232, 10.005], [1.851, 8.677, 5.623], [4.103, 3.038, 20.994], [4.211, 1.884, 24.677], [9.004, 4.314, 17.019], [0.784, 2.907, 21.044], [2.289, 5.611, 19.797], [2.46, 0.736, 25.101], [9.81, 1.613, 20.731], [1.307, 5.561, 15.302], [2.458, 9.802, 23.574], [5.963, 9.8, 23.572], [0.982, 0.125, 15.984], [4.21, 3.137, 23.095], [0.883, 2.591, 16.858], [5.963, 8.428, 25.042], [9.461, 8.426, 25.053], [7.722, 8.389, 23.09], [0.72, 9.458, 19.259], [2.458, 5.988, 25.102], [8.102, 6.492, 20.752], [4.211, 0.413, 23.286], [9.458, 4.547, 23.578], [7.71, 5.665, 23.282], [5.962, 0.735, 25.1], [2.478, 1.912, 20.858], [7.601, 8.362, 20.926], [4.21, 7.135, 24.674], [7.122, 4.871, 16.987], [0.702, 8.389, 23.09], [7.713, 3.139, 23.093], [3.702, 4.094, 19.309], [2.414, 4.504, 21.507], [5.807, 4.494, 21.418], [0.71, 0.416, 23.285], [2.457, 4.548, 23.58], [4.209, 5.662, 23.287], [0.943, 8.38, 20.912], [6.073, 9.663, 21.508], [5.962, 3.177, 25.048], [4.343, 9.825, 19.225], [7.712, 0.416, 23.282], [2.453, 9.581, 21.521], [9.485, 9.311, 21.31], [0.709, 3.138, 23.098], [2.456, 8.428, 25.042], [5.96, 5.987, 25.101], [7.712, 1.883, 24.676], [5.96, 4.549, 23.577], [6.42, 5.665, 19.866], [4.211, 8.387, 23.09], [4.558, 9.563, 16.392], [9.51, 8.45, 15.493], [7.74, 2.627, 20.867], [5.728, 7.45, 20.392], [3.479, 1.604, 17.875], [5.55, 5.689, 18.035], [7.712, 7.135, 24.673], [7.227, 7.034, 16.075], [9.456, 3.175, 25.052], [9.458, 0.06, 19.461], [8.743, 7.763, 17.206], [0.707, 7.136, 24.675], [0.961, 3.952, 19.282], [9.457, 5.983, 25.102], [9.461, 9.797, 23.576], [9.46, 0.732, 25.103], [0.708, 5.664, 23.286], [4.289, 8.839, 20.885], [5.918, 4.791, 15.304], [5.702, 2.042, 20.527], [2.614, 3.314, 17.68], [2.46, 3.178, 25.053], [0.709, 1.882, 24.68], [7.738, 8.253, 13.901], [2.334, 5.654, 17.709], [10.239, 3.961, 15.39], [8.241, 8.918, 18.902], [8.041, 1.177, 13.668], [0.686, 9.375, 14.041], [6.09, 2.938, 16.956], [5.29, 6.751, 11.856], [1.345, 3.031, 14.103], [9.469, 4.087, 21.358], [4.748, 7.095, 16.015], [0.884, 1.233, 12.277], [5.232, 3.147, 12.496], [2.883, 7.448, 20.228], [2.183, 4.886, 13.346], [2.569, 9.884, 17.658], [9.593, 0.79, 17.654], [5.795, 0.891, 18.321], [7.972, 6.256, 18.342], [5.167, 2.238, 14.512], [7.6, 3.914, 19.381], [9.527, 5.165, 19.35], [9.51, 1.828, 15.189], [4.866, -0.192, 14.46], [6.94, 10.335, 14.752], [4.199, 5.157, 13.056], [7.677, 0.954, 19.708], [0.507, 6.516, 20.263], [-0.01, 6.721, 17.411], [5.152, 8.123, 13.978]]}, "run_times": ["melt and quench of 2 cells with the learned potential PET-MAD, 64 runs (174 atoms): 2,757 to 5,370 s each on 4 vCPUs (AMD EPYC, Intel Xeon).", "r²SCAN relaxation, 128 runs (174 atoms): 119 to 1,285 s each on 16 vCPUs (AMD EPYC, Intel Xeon).", "HSE06 single point, 3 runs (174 atoms): 583 to 1,109 s each on 16 vCPUs (AMD EPYC, Intel Xeon)."]}